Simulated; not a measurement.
{"formula": "Sm2O3", "space_group": "C2/m", "property": "relaxed structure and ground state", "method": {"name": "PBE", "program": "VASP 6.6.1", "in_general": "The crystal is relaxed with density functional theory in VASP, a plane-wave PAW code, using PBE, a GGA functional, with spin. DFT starts from a learned potential's guess (PET-MAD or PET-OMat) where that lies near the starting structure, and from the starting structure too where the guess goes far. A few collinear magnetic orders are tried wherever a moment survives, and the relaxation keeps the starting symmetry unless such an order lowers it. All this is at 0 K, for perfectly ordered crystals, without zero-point energy, spin–orbit coupling, a Hubbard U or long-range dispersion forces. VASP gives the energies, forces and stresses, and our own optimiser moves the atoms and the cell, with the stress corrected for the finite cutoff.", "caveats": ["Holding 4f in the core can leave false steps in formation energy against La and Lu, which keep it in the valence. We haven't measured them in PBE. A frozen 4f shell overstates the lanthanides' contraction. In our r²SCAN tests against measured cells, insulators' volumes were typically 2% too large with Pr or Nd and 1 to 2% too small with Dy to Tm, against 0.5% too large with Y, La or Lu.", "Our PAW files hold the 4f electrons of Sm in the core, as those of a trivalent ion, so its 4f moments and levels are left out unless a method treats that shell by name."]}, "notes": ["Sm is calculated as trivalent, with its 4f electrons held in the core, so their moment and levels are left out.", "Holding 4f in the core can leave false steps in formation energy against La and Lu, which keep it in the valence. We haven't measured them in PBE. A frozen 4f shell overstates the lanthanides' contraction. In our r²SCAN tests against measured cells, insulators' volumes were typically 2% too large with Pr or Nd and 1 to 2% too small with Dy to Tm, against 0.5% too large with Y, La or Lu."], "structure": {"cell": {"a": 14.387, "b": 3.627, "c": 8.912, "beta": 100.26}, "sites": [["Sm", "4i", 0.1348, 0, 0.4888], ["Sm", "4i", 0.1911, 0, 0.1376], ["Sm", "4i", 0.4674, 0, 0.1873], ["O", "2a", 0, 0, 0], ["O", "4i", 0.0276, 0, 0.6564], ["O", "4i", 0.2955, 0, 0.3757], ["O", "4i", 0.3248, 0, 0.0285], ["O", "4i", 0.3715, 0, 0.7165]], "relaxed_in": "PBE", "starting_structure": "a measured one from the Crystallography Open Database", "before_relaxation": {"space_group": "C2/m", "cell": {"a": 14.197, "b": 3.627, "c": 8.856, "beta": 99.99}, "sites": [["Sm", "4i", 0.1346, 0, 0.49], ["Sm", "4i", 0.19, 0, 0.1378], ["Sm", "4i", 0.4663, 0, 0.1879], ["O", "2a", 0, 0, 0], ["O", "4i", 0.0259, 0, 0.6562], ["O", "4i", 0.2984, 0, 0.3738], ["O", "4i", 0.325, 0, 0.0265], ["O", "4i", 0.3711, 0, 0.7136]]}}, "values": {"volume_Å3_per_atom": 15.25, "density_g_per_cm3": 7.59, "formation_energy_eV_per_atom": -3.389, "band_gap_eV": 3.76, "least_direct_gap_eV": 3.89, "magnetic_order_without_4f_moments": "none"}, "measured": ["Measured at an unlisted temperature: a = 14.197 Å, b = 3.627 Å, c = 8.856 Å and β = 99.99° (Schleid and Meyer, Journal of the Less-Common Metals 149, 73, 1989; COD 1530724). The relaxed volume is 1.9% larger. In the measured cell, the relaxed fractional coordinates put every atom within 0.05 Å of its measured place."], "notes_on_the_results": {"notes": ["Relaxed Sm₂O₃: space group C2/m, 15 atoms in the primitive cell, 15.25 Å³ per atom, 7.59 g/cm³", "Neighbours: Sm1 has 7 O at 2.31 to 2.68 Å. Sm2 has 7 O (6 at 2.31 to 2.49 and 1 at 2.80 Å). Sm3 has 6 O at 2.27 to 2.56 Å [SmO₆ octahedron, uneven bonds, angles 81 to 108°; 1 more O at 3.23 Å]. O1 has 6 Sm (4 at 2.56 and 2 at 2.80 Å). O2 has 4 Sm (2 at 2.28, 1 at 2.33 and 1 at 2.46 Å). O3 has 4 Sm (2 at 2.31, 1 at 2.37 and 1 at 2.68 Å). O4 has 4 Sm (1 at 2.27, 1 at 2.31 and 2 at 2.33 Å). O5 has 5 Sm (1 at 2.32, 2 at 2.49 and 2 at 2.57 Å). The shortest Sm–Sm distance is 3.37 Å.", "Formation energy: −3.389 eV per atom, from rhombohedral Sm (space group R-3m) and O₂ molecules.", "Magnetism: no moments survive from a start with parallel spins. Sm's 4f moment is left out, since its 4f electrons are held in the core.", "Band gap (PBE): 3.76 eV, indirect, from Γ to the zone-boundary point k = (1, 0, 0). The least direct gap is 3.89 eV, at a point near k = (0.88, 0, −0.06). Here k is in the reciprocal axes of the conventional cell."]}, "run_times": {"this_calculation": ["VASP, PBE single point, 2 runs (15 atoms): 34 s (25 k-points, spin-polarised, light settings) and 40 s (108 k-points) on 32 vCPUs.", "The learned potential PET-OMat, finite-difference Hessian to precondition DFT's relaxation (15 atoms): 9 s on 4 vCPUs (Intel Xeon).", "VASP, PBE relaxation (15 atoms, 25 k-points, 3 steps): 57 s on 32 vCPUs (AMD EPYC).", "VASP, PBE single point with band energies (15 atoms, 60 k-points, bands at 118 k-points): 78 s on 32 vCPUs (Intel Xeon).", "Together these used 1.9 vCPU-hours."]}}